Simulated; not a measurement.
{"what": "Modifying a surface, as before an etch: added Cl, on bare Ag(111)", "coverage": "12 Cl atoms in the cell, which is 13.9 per nm², or 1 for each (1×1) cell of the unreconstructed face", "series": "The coverage changes, through 1, 3, 4, 6, 9, 12 and 18 in the cell.", "method": "Plane-wave PAW DFT in our DFT code, with a smooth cutoff centred on 570 eV, a shifted 4×4 mesh, a dipole correction, and Gaussian smearing of 0.2 eV, extrapolated to zero. Slabs and gases were relaxed in r²SCAN+rVV10. RPBE and rev-vdW-DF2 are single points on the r²SCAN+rVV10 structures and lattice, and of those only rev-vdW-DF2 has dispersion. The cell keeps the untreated lattice, so a modified layer can be strained. Energies have no zero-point, thermal or spin–orbit terms, and none is a barrier. Each slab's energy had a search for lower electronic states, spin-polarised ones included. Each gas is the lowest of a few shapes, in each functional's own lowest spin, which needn't be the measured ground state.", "starting_surface": "Ag₆₀, over 86.3 Å². The slab was cut from the bulk crystal, with 5 atomic layers. The lowest 2 are held at the bulk's places.", "search": "Basin hopping with short anneals, on the learned potentials PET-MAD-XS and PET-MAD-S (1.6), which have no spin, tried 22,135 structures, with the added atoms on the surface, in its bonds and beneath it. From the lowest, 400 more were tried on another learned potential. The lowest structures on like materials, at a lower coverage (repeated at other sites), at a neighbouring coverage (after a further search) and with other added elements were also tried here, first on a learned potential. The surface's own atoms could move, but none was added or lost. A structure didn't count if a molecule had come off, if two like added atoms had bonded, if one lay among the held atoms, or if it stood over 6 Å above the starting top. DFT calculated 20 of them and relaxed 6, with PET-MAD-S choosing the optimiser's steps. DFT ranked them without spin, apart from the few that had a search for lower states. The lowest in this cell needn't be the real surface's form, nor one that it can reach.", "known_errors": "This kind's check against measurements passed for structures, and missed for energies and levels. In r²SCAN+rVV10, 25 bond lengths of adatoms on metals, Si and Ge were off by a mean 1.3% (0.03 Å), and the commonest site was right in all 30 layers, though for I on Ni(100) the lowest structure was a rebuilt one, and not the measured overlayer. It overbound H, O, Cl and I on metals by a mean 12% of the bond to the free atom (0.41 eV in 14 cases, against a mark of 8%), and by 28% in the four with a halogen. On those 14, rev-vdW-DF2 erred by 12% and RPBE by 5%. They take the lowest calculated coverage, which can be below the measured one. In r²SCAN+rVV10, eight changes of a work function, ionisation energy or electron affinity were off by a mean 38% (0.51 eV, against a mark of 25%), and 11 of 12 measured signs were right. The largest error was 87% (2.6 eV), for O on diamond, where the search found a rebuilt layer that the real surface needn't have. Against nine measured enthalpies of reactions among main-group gases, the bare electronic energies were off by a mean 2% (0.16 eV) in r²SCAN+rVV10, 8% in RPBE, 5% in rev-vdW-DF2 and 2% in HSE06. Against four of tungsten's fluorides, which also lack spin–orbit coupling, r²SCAN+rVV10 overbound by a mean 7% (0.9 eV). Removal energies haven't been checked against measurements, and aren't etch rates. They can jump by several eV between coverages, with how well the hole heals. Of about 1,600 whose remaining atoms another calculation also reached, a fifth were over 10% lower with the rest in its lowest known form. RPBE's removal energies can be far below the others'. In one test each on Si, TiN and HfO₂, relaxing the slabs in RPBE at its own volume raised them by 1, 5 and 19% (up to 0.65 eV), which closed under a fifth of that difference. A second search, twice as hard and from another seed, ended over 0.05 eV a cell above or below the first in 3 of 78 plain overlayers, and in 33 of 76 rebuilt layers. Those 33 differed by a median 3% of the mean reaction energy (0.04 eV), and four by over 10%. On the same structures and one k-point, VASP differed from our DFT code by a mean 0.7% in both 173 reaction energies (0.01 eV) and 100 removal energies (0.03 eV). Lower structures can still have been missed. A rebuilt layer's shift of levels depends on the structure that its search ended in, which all the methods share. In 76 such layers a second search moved it by a mean 22% (0.24 eV) in r²SCAN+rVV10, and by up to 2 eV, with a change of sign. It moved 78 plain overlayers' shifts by a mean 4%, and seven of those by 0.05 to 0.5 eV. ", "lowest_structure_in_r²SCAN+rVV10": "Back bonds broken in the cell: 48. Added atoms that lie beneath a neighbour: 4. Atoms other than H, N, O, S and halogens that lie over 1.2 Å from the starting places that they best match: 12 Ag (up to 4.6 Å; 7 lifted by over 1.5 Å, and at most 4.3). With so many moved, another matching of the atoms could give far fewer broken and new bonds. New bonds among the surface's own atoms: 10 Ag–Ag.", "reaction_energies_eV (negative is downhill)": [{"reaction": "1/2 Cl₂(g) → Cl(surface)", "mean_from_the_starting_surface": {"r²SCAN+rVV10": -1.52, "RPBE": -0.91, "rev-vdW-DF2": -1.24}, "methods_on_its_sign": "they agree", "mean_from_9_to_12_in_the_cell": {"r²SCAN+rVV10": -1.28, "RPBE": -0.84, "rev-vdW-DF2": -1.04}}, {"reaction": "Cl(g) → Cl(surface)", "mean_from_the_starting_surface": {"r²SCAN+rVV10": -2.83, "RPBE": -2.2, "rev-vdW-DF2": -2.65}, "methods_on_its_sign": "they agree"}, {"reaction": "HCl(g) → Cl(surface) + 1/2 H₂(g)", "mean_from_the_starting_surface": {"r²SCAN+rVV10": -0.56, "RPBE": -0.01, "rev-vdW-DF2": -0.38}, "methods_on_its_sign": "too near zero to tell"}], "taking_off_an_atom": {"about": "The energy to take one atom of the surface into the gas, alone or with ligands from within 5 Å. PET-MAD-S ranked up to 12 unlike atoms that have enough within that reach, mostly with only their own and the nearest others, and DFT relaxed what the easiest of those left behind. That had no further search, so each value is an upper bound on its reaction's energy in this cell. A lone atom was taken from a modified site. Bonds and moves are net changes, since a like atom can drop into the hole. Only these products were tried.", "from_this_surface": [{"leaves_as": "Ag(g)", "its_unpaired_electrons_in_r²SCAN+rVV10": 1, "energy_eV": {"r²SCAN+rVV10": 3.41, "RPBE": 2.23, "rev-vdW-DF2": 2.91}, "methods_on_the_sign": "they agree", "bonds_cut": {"Ag–Ag": 2, "Ag–Cl": 4}, "net_bonds_gained_by_the_rest": {"Ag–Cl": 3}, "atoms_tried": 7, "largest_move_of_the_rest_Å": 0.89}, {"leaves_as": "AgCl(g)", "its_unpaired_electrons_in_r²SCAN+rVV10": 0, "energy_eV": {"r²SCAN+rVV10": 2.91, "RPBE": 1.34, "rev-vdW-DF2": 2.4}, "methods_on_the_sign": "they agree", "bonds_cut": {"Ag–Ag": 2, "Ag–Cl": 5}, "net_bonds_gained_by_the_rest": {"Ag–Ag": 3, "Ag–Cl": 1}, "its_ligands": "It had 1 of its 1 ligand already.", "atoms_tried": 7, "largest_move_of_the_rest_Å": 1.78}], "from_the_starting_surface": [{"leaves_as": "Ag(g)", "its_unpaired_electrons_in_r²SCAN+rVV10": 1, "energy_eV": {"r²SCAN+rVV10": 3.88, "RPBE": 2.57, "rev-vdW-DF2": 3.41}, "methods_on_the_sign": "they agree", "bonds_cut": {"Ag–Ag": 9}, "atoms_tried": 1, "largest_move_of_the_rest_Å": 0.06}]}, "the_modified_layer": {"about": "All in r²SCAN+rVV10, as means over each group. For the surface's own atoms, two numbers are the values before and after the modification. Bonds are judged by distance. A back bond joins two of the starting surface's atoms, other than H and terminal groups, and counts as broken once it's 25% longer or another atom has gone into it. ICOHP (more negative for a stronger covalent bond, and not a bond energy) and the bond order ICOBI come from our DFT code's own, still provisional projection, and compare only between bonds of the same elements. Bader's charges are left out where their basins are in doubt. Löwdin's depend on the projection, and show only trends.", "added_atoms": [{"atoms": "4 Cl, bonded to 3 Ag", "height_over_those_Å": 1.25, "Bader_charge_e": -0.55, "Löwdin_charge_e": -0.51, "Cl–Ag": {"length_Å": 2.588, "range_Å": [2.38, 2.92], "ICOHP_eV": -1.18, "ICOBI": 0.21}}, {"atoms": "3 Cl, bonded to 4 Ag", "height_over_those_Å": 0.63, "Bader_charge_e": -0.55, "Löwdin_charge_e": -0.51, "Cl–Ag": {"length_Å": 2.635, "range_Å": [2.53, 2.86], "ICOHP_eV": -0.97, "ICOBI": 0.16}}, {"atoms": "2 Cl, bonded to 5 Ag, with at least one of those over 0.6 Å above it", "height_over_those_Å": -0.02, "Bader_charge_e": -0.58, "Löwdin_charge_e": -0.55, "Cl–Ag": {"length_Å": 2.782, "range_Å": [2.58, 3.03], "ICOHP_eV": -0.62, "ICOBI": 0.09}}, {"atoms": "1 Cl, bonded to 3 Ag, with at least one of those over 0.6 Å above it", "height_over_those_Å": -0.84, "Bader_charge_e": -0.56, "Löwdin_charge_e": -0.53, "Cl–Ag": {"length_Å": 2.665, "range_Å": [2.55, 2.87], "ICOHP_eV": -0.91, "ICOBI": 0.15}}, {"atoms": "1 Cl, bonded to 4 Ag, with at least one of those over 0.6 Å above it", "height_over_those_Å": 0.55, "Bader_charge_e": -0.56, "Löwdin_charge_e": -0.54, "Cl–Ag": {"length_Å": 2.741, "range_Å": [2.59, 2.84], "ICOHP_eV": -0.66, "ICOBI": 0.1}}, {"atoms": "1 Cl, bonded to 5 Ag", "height_over_those_Å": 1.14, "Bader_charge_e": -0.54, "Löwdin_charge_e": -0.53, "Cl–Ag": {"length_Å": 2.764, "range_Å": [2.67, 2.89], "ICOHP_eV": -0.6, "ICOBI": 0.09}}], "lowest_and_highest_added_atom_over_the_starting_top_Å": [-0.28, 4.64], "mean_distance_to_the_nearest_like_added_atom_Å": {"Cl": 3.53}, "the_surface's_atoms": [{"atoms": "9 Ag, bonded to 1 Cl of the added atoms", "rise_Å": -0.02, "Bader_charge_e": [0.02, 0.13], "change_of_Löwdin_charge_e": 0.1, "back_bonds_an_atom": {"before": 11.7, "kept": 9.3, "broken": 2.3, "new": {"Ag": 0.3}}, "kept_back_bonds": {"to": "Ag", "length_Å": [2.88, 2.884], "ICOHP_eV": [-0.61, -0.6], "ICOBI": [0.085, 0.091]}}, {"atoms": "1 Ag, bonded to 2 Cl of the added atoms", "rise_Å": 0.06, "Bader_charge_e": [-0.02, 0.3], "change_of_Löwdin_charge_e": 0.28, "back_bonds_an_atom": {"before": 9.0, "kept": 5.0, "broken": 4.0, "new": {"Ag": 2.0}}, "kept_back_bonds": {"to": "Ag", "length_Å": [2.881, 2.916], "ICOHP_eV": [-0.61, -0.55], "ICOBI": [0.097, 0.094]}}, {"atoms": "1 lifted Ag, bonded to 2 Cl of the added atoms", "rise_Å": 4.31, "Bader_charge_e": [-0.02, 0.54], "change_of_Löwdin_charge_e": 0.47, "back_bonds_an_atom": {"before": 9.0, "kept": 3.0, "broken": 6.0}, "kept_back_bonds": {"to": "Ag", "length_Å": [2.882, 3.219], "ICOHP_eV": [-0.67, -0.21], "ICOBI": [0.11, 0.033]}}, {"atoms": "3 Ag, bonded to 3 Cl of the added atoms", "rise_Å": 0.08, "Bader_charge_e": [-0.02, 0.34], "change_of_Löwdin_charge_e": 0.33, "back_bonds_an_atom": {"before": 9.0, "kept": 3.3, "broken": 5.7, "new": {"Ag": 2.7}}, "kept_back_bonds": {"to": "Ag", "length_Å": [2.88, 2.94], "ICOHP_eV": [-0.59, -0.58], "ICOBI": [0.092, 0.097]}}, {"atoms": "1 lifted Ag, bonded to 3 Cl of the added atoms", "rise_Å": 2.43, "Bader_charge_e": [-0.02, 0.48], "change_of_Löwdin_charge_e": 0.47, "back_bonds_an_atom": {"before": 9.0, "kept": 3.0, "broken": 6.0, "new": {"Ag": 1.0}}, "kept_back_bonds": {"to": "Ag", "length_Å": [2.883, 2.872], "ICOHP_eV": [-0.67, -0.58], "ICOBI": [0.11, 0.096]}}, {"atoms": "4 lifted Ag, bonded to 4 Cl of the added atoms", "rise_Å": 2.51, "Bader_charge_e": [-0.02, 0.57], "change_of_Löwdin_charge_e": 0.52, "back_bonds_an_atom": {"before": 9.0, "kept": 2.2, "broken": 6.8, "new": {"Ag": 0.5}}, "kept_back_bonds": {"to": "Ag", "length_Å": [2.883, 3.124], "ICOHP_eV": [-0.67, -0.3], "ICOBI": [0.11, 0.046]}}, {"atoms": "1 lifted Ag, bonded to 5 Cl of the added atoms", "rise_Å": 2.63, "Bader_charge_e": [-0.02, 0.62], "change_of_Löwdin_charge_e": 0.53, "back_bonds_an_atom": {"before": 9.0, "kept": 1.0, "broken": 8.0}, "kept_back_bonds": {"to": "Ag", "length_Å": [2.882, 3.506], "ICOHP_eV": [-0.67, -0.07], "ICOBI": [0.108, 0.011]}}], "broken_back_bonds_in_the_cell": 48}, "levels_eV": {"work_function_before_and_after": {"r²SCAN+rVV10": [4.5, 5.96], "RPBE": [4.26, 5.66], "rev-vdW-DF2": [4.74, 6.0]}, "its_change": {"r²SCAN+rVV10": 1.45, "RPBE": 1.4, "rev-vdW-DF2": 1.26}}, "other_structures": {"others_that_r²SCAN+rVV10_relaxed_to_within_0.01_to_0.2_eV_a_cell": 4, "some_with_other_sites_or_bonds (which needn't be the next lowest)": [{"r²SCAN+rVV10_energy_above_this_one_eV_a_cell": 0.06, "added_atoms": "4 Cl bonded to 4 Ag; 3 Cl bonded to 3 Ag; 3 Cl bonded to 6 Ag, with at least one of those over 0.6 Å above it; 1 Cl bonded to 4 Ag, with at least one of those over 0.6 Å above it; 1 Cl bonded to 5 Ag, with at least one of those over 0.6 Å above it. Broken bonds of the surface's own: 45. New ones: 9."}]}, "structure": {"about": "Relaxed in r²SCAN+rVV10, in Cartesian Å, and without its 36 deepest atoms.", "cell": [[9.985, 0.0, 0.0], [-4.993, 8.648, 0.0], [0.0, 0.0, 29.0]], "added": ["Cl 2.83 4.51 16.03", "Cl -1.50 2.62 15.74", "Cl 2.33 0.68 15.34", "Cl 5.73 5.99 14.06", "Cl -0.22 6.10 14.05", "Cl 2.80 8.25 13.91", "Cl 5.28 2.44 13.90", "Cl 0.66 2.86 12.33", "Cl 4.07 0.00 11.47", "Cl -2.34 4.89 11.39", "Cl -4.51 8.30 11.28", "Cl 7.40 1.46 11.12"], "others": ["Ag 0.62 3.69 15.70", "Ag 0.00 0.88 14.30", "Ag 0.09 8.59 14.21", "Ag 7.56 4.17 14.02", "Ag 2.74 2.83 13.84", "Ag 2.99 5.70 13.82", "Ag -2.65 7.85 13.26", "Ag 4.96 5.60 11.56", "Ag 0.15 5.88 11.46", "Ag 2.57 7.30 11.46", "Ag 4.83 2.75 11.40", "Ag 2.49 4.35 11.36", "Ag 3.32 5.77 9.13", "Ag 0.85 1.47 9.12", "Ag 5.76 4.31 9.08", "Ag -1.65 2.90 9.06", "Ag 0.86 7.18 9.06", "Ag 0.82 4.34 9.06", "Ag 3.31 2.89 9.02", "Ag -1.64 5.78 9.00", "Ag 3.32 0.00 9.00", "Ag 3.34 8.64 8.99", "Ag 5.79 1.44 8.99", "Ag 5.83 7.17 8.98"]}, "run_times": ["r²SCAN+rVV10 relaxation of the starting surface in our DFT code, with other functionals' single points (60 atoms): 1,035 s on 16 vCPUs (AMD EPYC).", "r²SCAN+rVV10 relaxations of a gas in our DFT code, with other functionals' single points, 6 runs (1 to 2 atoms): 29 to 343 s each on 8 vCPUs (AMD EPYC).", "relaxations with the treatment undone, on the learned potential PET-MAD-S (1.6): 62 s on 32 vCPUs (AMD EPYC 9755).", "r²SCAN+rVV10 relaxations of the surfaces that products leave behind, in our DFT code, with other functionals' single points, 2 runs (59 to 70 atoms): 558 to 3,253 s each on 32 vCPUs (AMD EPYC).", "basin hopping on the learned potentials PET-MAD-XS and PET-MAD-S (1.6), 4 runs (72 atoms): 1,038 to 2,073 s each on 16 vCPUs (AMD EPYC, Intel Xeon).", "random changes to structures, with no calculation, 2 runs: 3 to 6 s each on 4 vCPUs (AMD EPYC).", "relaxations with a learned potential, and not DFT, 8 runs (72 atoms): 1 to 33 s each on one shared H100.", "r²SCAN+rVV10 relaxations of a coverage's candidates in our DFT code, with other functionals' single points (72 atoms): 3,549 s on 32 vCPUs (AMD EPYC)."]}